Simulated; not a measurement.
{"formula": "ScMgZrZn", "space_group": "P4mm", "property": "optical response and colour of a metal", "method": {"name": "r²SCAN", "program": "dft", "known_error": "In our tests on 21 metals, its reflectance near 633 nm missed the measured one by 4 percentage points in the median, but by 19 to 28 in copper, TiN and AuAl₂, and in an earlier test by 38 in VN."}, "notes": ["The spectrum is that of independent particles, without local fields or spin–orbit coupling. The free electrons' damping isn't calculated, but taken as 0.1 eV. The transitions between bands are smeared by 0.1 eV, and their lifetimes, which would smooth peaks and dips, are left out.", "A reflectance is a flat surface's at normal incidence, and the colour is that of its mirror reflection in daylight. They and ε are means over polarisations. The film is free-standing and has that mean ε, and the sunlight is AM1.5G. The sphere is far smaller than the wavelength, and a value for a range is a mean over photon energy.", "These are the figures of the magnetic order that is given, and can change much with that order. The plasma energy and colour can be far off if the moments are false.", "The lowest plasmon is taken as the first energy at which ε₁ rises through zero with an ε₂ under 2, or under 5 if that zero is sharp. The strongest peak of energy loss can lie far higher. Over 8 eV ε₁ often grazes zero, so the plasmon can be many eV wide, and another zero could have counted. Its energy hasn't been tested against measurement."], "caution": "The crystal's structure or ground state is in some doubt; see the notes after the results.", "structure": {"cell": {"a": 3.328, "c": 7.406}, "sites": [["Sc", "1a", 0, 0, 0], ["Mg", "1b", 0.5, 0.5, 0.2778], ["Zr", "1a", 0, 0, 0.5519], ["Zn", "1b", 0.5, 0.5, 0.7833]], "relaxed_in": "r²SCAN", "starting_structure": "a calculated one from the Alexandria database"}, "values": {"unscreened_plasma_energy_of_free_electrons_eV": 2.78, "least_unscreened_plasma_energy_over_polarisations_eV": 2.58, "polarisation_of_plasmon_and_onset": "along c", "lowest_plasmon_eV": 13.51, "interband_onset_eV": null, "reflectance_percent": {"450 nm": 56, "550 nm": 56, "633 nm": 59, "650 nm": 58}, "permittivity_at_633_nm": {"ε1": -3.7, "ε2": 22}, "interband_ε2": {"0.5 eV": 46, "0.75 eV": 38, "1 eV": 39, "1.25 eV": 35, "1.5 eV": 28, "2 eV": 21, "3 eV": 11, "5 eV": 5.3}, "plasmonic_quality_−ε1/ε2_at_633_nm": 0.17, "colour_CIELAB": {"L*": 80, "a*": 3, "b*": 1, "C*": 3}, "sunlight_absorbed_by_an_opaque_piece_percent": 42, "daylight_through_a_10_nm_film_percent": 25, "width_of_hyperbolic_range_eV": 0.0, "absorption_of_a_small_sphere_in_water_um2_per_um3": {"400 to 700 nm": 18, "700 to 1350 nm": 4.7}, "mean_interband_ε2_from_800_to_2500_nm": 36}, "ground_state": {"method": "r²SCAN", "program": "dft", "energy_above_hull_meV_per_atom": 55, "magnetic_order": "ferromagnetic"}, "notes_on_the_results": {"notes": ["The free electrons' plasma energy is 2.78 eV (2.6 across c and 3.2 along c). The plasmon is given for light polarised along c, where the crystal conducts best. That polarisation's ε₁ first rises through zero at 0.50 eV, but with an ε₂ of 35 that is too damped to count as a plasmon. The lowest zero that is sharp, or has little loss, is the plasmon at 13.51 eV.", "Up to 8 eV, the mean ε₂ of the transitions between bands has local peaks of 48 at 0.5 eV and 10 at 6.4 eV. For light polarised along c, the ε₂ of the transitions between bands is already over 1 at 0.3 eV, the lowest energy that is looked at, so no onset is given. A clear window, in which it stays under 1 just above the plasmon, is looked for only where the plasmon lies under 5 eV.", "At 633 nm, depending on the polarisation, it reflects 57% across c and 62% along c, a contrast of 5 points.", "Between 0.5 and 5 eV, a small sphere of it in water absorbs with its most prominent peak at 4.32 eV, where its cross-section for each volume is 74 μm² per μm³ and ε is −1.4 + 4.6i for the polarisation that absorbs most. The sphere's plasmon needs ε₁ near −3.5 and a small ε₂.", "From 3.80 eV to 4.54 eV, ε₁ is negative for one polarisation and positive for another, and that is the widest of several such stretches. But to count as hyperbolic it has to be larger in size than ε₂ in both, and no such range is 0.05 eV wide. Within that stretch it comes nearest at 4.04 eV, where ε is −2.5 + 6.0i across c and 1.2 + 5.9i along c.", "The remaining notes are on the crystal's structure and ground state.", "DFT often gives a metal weak moments that the real one lacks, so this one's may not be real."]}, "run_times": {"this_property": ["r²SCAN single point with independent-particle optics (4 atoms, 2,700 k-points, 1,350-point k-mesh for the optics, 59 bands, k·p interpolation between the k-points, spin-polarised): 2.1 min on 4 vCPUs (AMD EPYC)."]}}